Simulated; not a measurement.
{"material": "Rh(001) on CaMoO₄(001) (scheelite structure)", "family": "metal films on oxides and halides", "design": {"metal": "Rh(001)", "substrate": "CaMoO4(001)"}, "interface": "Rh(001) on CaMoO₄(001) (scheelite structure)", "metal_structure": "fcc", "model": "A clean film on a clean face, at 0 K. It is strained to a common cell with at least six of its atoms to a layer, and never to a smaller one or a multiple of that, even where the two lattices match, so it usually meets the face at many different sites. The work of adhesion is the work to part them, or twice the metal's surface energy if that is less. The contact angle follows from it by the Young–Dupré equation.", "method": "r²SCAN+rVV10 with PAW at 450 eV, in the DFT code. The learned potential PET-MAD searched for the face's reconstruction and the film's placing, and DFT relaxed the lowest that it found, with the ceramic's lower half held and the film's outer layers rigid. There is no dipole correction. Each material's crystal and surface energy, and an insulator's band edges, were calculated once beforehand, and aren't among this design's timed runs.", "check_against_measurements": {"summary": "The work of adhesion was compared with published wetting, mostly read at second hand (Harding 1970, Ogino 1973, Li 1992, Gladkikh 2015, and others). Nearly all is of liquid drops, whose works were divided by 0.78, the median ratio of the liquids' measured tensions to the calculated surface energies. On 46 pairs, changes were 0.73 J/m² off, against 0.84 for predicting none, but changes of substrate alone were no better than predicting none, and Fe, Co and Ni on silica came out about 1 J/m² too low. So the least change is supported only for a change of metal. A single contact angle, fitted to all pairs, does better, at 0.60. Pairs that reacted in the laboratory were left out, though some are allowed here, such as Ti on MgO. The angle was not scored, and the height and the barrier are unchecked. Three pairs that were found later, on Y₂O₃ and BaTiO₃, were missed by 0.4 to 0.6 J/m², and leave those figures nearly as they are. Only 16 of the listed crystals were compared, so the rest are unchecked, as are films of Sb, Bi and compounds.", "properties": {"work of adhesion": {"bar": "missed, with an error in a change of 0.73 J/m² where at most 0.45 was allowed, and 73% of signs right where 80% were needed", "least_change_taken_as_resolved": "0.8 J/m²"}}, "failed": {"a work of adhesion's change between two substrates": "an error in a change of 0.68 J/m², against a bar of 0.45 and 0.60 for predicting no change"}}, "warnings": ["There is no Hubbard U, and no spin unless the metal is a magnet, so electrons that pass to the oxide's cations are poorly described."], "caution": "Some of these results are doubtful; see the notes after them.", "work_of_adhesion_J_per_m2": 1.15, "work_to_part_J_per_m2": 1.15, "work_to_part_before_sides_relax_J_per_m2": 1.7, "work_to_part_by_PET_MAD_J_per_m2": 0.73, "given_back_as_sides_relax_J_per_m2": {"film": 0.09, "ceramic": 0.46}, "contact_angle_degrees": 129, "metal_surface_energy_J_per_m2": 3.08, "ceramic_surface_energy_mean_of_both_faces_J_per_m2": 0.72, "first_layer_above_highest_ceramic_atom_angstrom": 1.7, "first_layer_to_nearest_ceramic_atom": {"Rh–O": {"least_angstrom": 1.98, "mean_angstrom": 2.42, "film_atoms": 15, "film_atoms_near_the_least": 10, "near_means_within_angstrom": 0.35}, "Rh–Ca": {"least_angstrom": 3.09, "mean_angstrom": 3.54, "film_atoms": 15, "film_atoms_near_the_least": 6, "near_means_within_angstrom": 0.35}, "Rh–Mo": {"least_angstrom": 2.73, "mean_angstrom": 3.38, "film_atoms": 15, "film_atoms_near_the_least": 4, "near_means_within_angstrom": 0.35}}, "in_the_top_angstrom_of_a_cell_of_the_bare_face": "2 O and 1 Mo", "area_angstrom2": 108.2, "film_principal_strains": [0.0697, -0.0598], "angle_as_laid_between_film_shortest_in_plane_bond_and_face_shortest_repeat_degrees": 14.0, "k_mesh": [3, 3, 1], "electron_barrier_with_HSE06_edges_eV": 1.03, "ceramic_HSE06_gap_on_its_mesh_eV": 4.86, "barrier_range_over_the_middle_atoms_eV": 0.29, "barrier_definition": "The bulk's HSE06 conduction edge, lined up on the electrostatic potential at the slab's middle atoms, less the slab's r²SCAN+rVV10 Fermi level. The range is the span of those atoms' line-ups. That span is between single sites of a thin, relaxed slab, and isn't the mean's error. In 173 test designs the innermost atoms alone moved the mean by at most about 0.25 eV.", "bulk_HSE06_and_r2SCAN_edges_seconds_on_16_CPUs": 61, "crystals": ["CaMoO₄ is indexed in I41/a, with a = 5.202 Å, c = 11.306 Å, as DFT relaxed it. It started from the Crystallography Open Database's entry 1570754, which PET-MAD relaxed first."], "structure_relaxed_by_PET_MAD": {"cell_angstrom": [[-10.404, 0.0, 0.0], [-5.202, -10.404, 0.0], [0.0, 0.0, 29.144]], "elements": ["O", "O", "O", "O", "O", "O", "O", "O", "Ca", "Ca", "Ca", "Ca", "Mo", "Mo", "Mo", "Mo", "O", "O", "O", "O", "O", "O", "O", "O", "O", "O", "O", "O", "O", "O", "O", "O", "Ca", "Ca", "Ca", "Ca", "Mo", "Mo", "Mo", "Mo", "O", "O", "O", "O", "O", "O", "O", "O", "O", "O", "O", "O", "O", "O", "O", "O", "Ca", "Ca", "Ca", "Ca", "Mo", "Mo", "Mo", "Mo", "O", "O", "O", "O", "O", "O", "O", "O", "O", "O", "O", "O", "O", "O", "O", "O", "Ca", "Ca", "Ca", "Ca", "Mo", "Mo", "Mo", "Mo", "O", "O", "O", "O", "O", "O", "O", "O", "Rh", "Rh", "Rh", "Rh", "Rh", "Rh", "Rh", "Rh", "Rh", "Rh", "Rh", "Rh", "Rh", "Rh", "Rh", "Rh", "Rh", "Rh", "Rh", "Rh", "Rh", "Rh", "Rh", "Rh", "Rh", "Rh", "Rh", "Rh", "Rh", "Rh", "Rh", "Rh", "Rh", "Rh", "Rh", "Rh", "Rh", "Rh", "Rh", "Rh", "Rh", "Rh", "Rh", "Rh", "Rh", "Rh", "Rh", "Rh", "Rh", "Rh", "Rh", "Rh", "Rh", "Rh", "Rh", "Rh", "Rh", "Rh", "Rh", "Rh"], "positions_angstrom": [[-9.537, -1.442, 5.501], [-4.335, -1.442, 5.501], [-9.537, -6.644, 5.501], [-4.335, -6.644, 5.501], [-6.066, -3.759, 5.5], [-11.268, -3.759, 5.5], [-6.066, -8.961, 5.5], [-11.268, -8.961, 5.5], [-7.802, -5.202, 6.517], [-13.004, -5.202, 6.517], [-2.6, -0.0, 6.517], [-7.802, -0.0, 6.517], [-10.402, -2.601, 6.484], [-5.2, -2.601, 6.484], [-10.402, -7.803, 6.484], [-5.2, -7.803, 6.484], [-6.492, -1.713, 7.385], [-1.29, -1.713, 7.385], [-6.492, -6.915, 7.385], [-11.694, -6.915, 7.385], [-9.111, -3.49, 7.385], [-3.909, -3.49, 7.385], [-9.111, -8.692, 7.385], [-14.313, -8.692, 7.385], [-9.152, -0.841, 8.304], [-3.95, -0.841, 8.304], [-9.152, -6.043, 8.304], [-3.95, -6.043, 8.304], [-6.452, -4.362, 8.304], [-11.654, -4.362, 8.304], [-6.452, -9.564, 8.304], [-11.654, -9.564, 8.304], [-7.802, -2.601, 9.239], [-2.6, -2.601, 9.239], [-7.802, -7.803, 9.239], [-13.004, -7.803, 9.239], [-10.403, -5.202, 9.254], [-5.201, -5.202, 9.254], [-5.201, -0.0, 9.254], [-10.403, -0.0, 9.254], [-5.996, -1.262, 10.218], [-0.794, -1.262, 10.218], [-5.996, -6.464, 10.218], [-11.198, -6.464, 10.218], [-9.61, -3.94, 10.218], [-4.408, -3.94, 10.218], [-9.61, -9.142, 10.218], [-14.812, -9.142, 10.218], [-7.002, -3.944, 11.287], [-12.227, -3.915, 11.222], [-6.995, -9.129, 11.128], [-12.192, -9.15, 11.158], [-8.594, -1.287, 11.247], [-3.392, -1.282, 11.213], [-8.593, -6.445, 11.164], [-3.414, -6.466, 11.132], [-10.419, -2.599, 12.098], [-5.19, -2.606, 12.119], [-10.389, -7.803, 12.061], [-5.202, -7.807, 12.053], [-7.854, -5.206, 12.185], [-13.058, -5.204, 12.11], [-2.548, 0.001, 12.099], [-7.739, -0.016, 12.136], [-6.491, -0.847, 13.086], [-1.277, -0.812, 13.037], [-6.604, -6.026, 13.19], [-11.81, -6.026, 13.085], [-9.128, -4.336, 13.075], [-3.918, -4.417, 13.087], [-8.99, -9.6, 13.102], [-14.166, -9.609, 13.159], [-9.115, -1.894, 14.424], [-4.0, -1.91, 14.224], [-9.064, -6.858, 13.926], [-3.943, -6.991, 13.964], [-6.586, -3.433, 14.444], [-11.771, -3.347, 14.217], [-6.448, -8.657, 13.957], [-11.653, -8.657, 13.97], [-10.454, -5.165, 14.861], [-5.189, -5.22, 14.981], [-5.167, 0.011, 14.912], [-10.332, 0.029, 14.94], [-7.859, -2.662, 15.414], [-2.623, -2.529, 15.172], [-7.742, -7.734, 14.779], [-12.998, -7.812, 14.804], [-8.714, -4.15, 16.146], [-3.478, -3.937, 16.111], [-8.677, -8.888, 15.764], [-13.769, -8.987, 15.916], [-6.908, -1.193, 16.063], [-1.878, -0.945, 15.71], [-6.884, -6.666, 15.943], [-12.199, -6.533, 15.762], [-18.186, -11.626, 17.611], [-16.236, -9.818, 18.097], [-13.685, -9.123, 17.985], [-11.047, -8.578, 18.089], [-18.891, -9.116, 17.777], [-20.122, -13.865, 17.969], [-17.487, -14.151, 17.608], [-15.554, -12.488, 18.012], [-12.985, -11.926, 17.878], [-20.793, -11.146, 18.051], [-16.933, -7.049, 17.984], [-19.601, -16.748, 18.063], [-17.055, -16.67, 17.748], [-14.884, -15.157, 17.942], [-22.681, -14.64, 18.002], [-20.053, -9.513, 19.966], [-17.685, -8.676, 19.934], [-15.251, -8.05, 19.826], [-12.776, -7.446, 19.882], [-10.394, -6.539, 19.81], [-21.766, -12.968, 19.798], [-19.352, -12.224, 19.895], [-16.964, -11.507, 19.953], [-14.514, -10.845, 19.83], [-12.098, -10.145, 19.874], [-23.582, -16.371, 19.863], [-21.147, -15.64, 19.824], [-18.672, -15.078, 19.88], [-16.295, -14.241, 19.892], [-13.846, -13.52, 19.847], [-18.522, -10.484, 21.75], [-16.094, -9.79, 21.75], [-13.666, -9.096, 21.75], [-11.239, -8.403, 21.75], [-19.215, -7.709, 21.75], [-20.256, -13.952, 21.75], [-17.828, -13.258, 21.75], [-15.4, -12.564, 21.75], [-12.973, -11.871, 21.75], [-20.949, -11.177, 21.75], [-16.788, -7.016, 21.75], [-19.562, -16.726, 21.75], [-17.134, -16.032, 21.75], [-14.707, -15.339, 21.75], [-22.683, -14.645, 21.75], [-20.082, -9.443, 23.644], [-17.654, -8.75, 23.644], [-15.227, -8.056, 23.644], [-12.799, -7.362, 23.644], [-10.372, -6.669, 23.644], [-21.816, -12.911, 23.644], [-19.388, -12.218, 23.644], [-16.961, -11.524, 23.644], [-14.533, -10.83, 23.644], [-12.106, -10.137, 23.644], [-23.55, -16.379, 23.644], [-21.122, -15.686, 23.644], [-18.695, -14.992, 23.644], [-16.267, -14.298, 23.644], [-13.84, -13.605, 23.644]]}, "structure_relaxed_by_DFT": {"cell_angstrom": [[-10.404, 0.0, 0.0], [-5.202, -10.404, 0.0], [0.0, 0.0, 29.144]], "elements": ["O", "O", "O", "O", "O", "O", "O", "O", "Ca", "Ca", "Ca", "Ca", "Mo", "Mo", "Mo", "Mo", "O", "O", "O", "O", "O", "O", "O", "O", "O", "O", "O", "O", "O", "O", "O", "O", "Ca", "Ca", "Ca", "Ca", "Mo", "Mo", "Mo", "Mo", "O", "O", "O", "O", "O", "O", "O", "O", "O", "O", "O", "O", "O", "O", "O", "O", "Ca", "Ca", "Ca", "Ca", "Mo", "Mo", "Mo", "Mo", "O", "O", "O", "O", "O", "O", "O", "O", "O", "O", "O", "O", "O", "O", "O", "O", "Ca", "Ca", "Ca", "Ca", "Mo", "Mo", "Mo", "Mo", "O", "O", "O", "O", "O", "O", "O", "O", "Rh", "Rh", "Rh", "Rh", "Rh", "Rh", "Rh", "Rh", "Rh", "Rh", "Rh", "Rh", "Rh", "Rh", "Rh", "Rh", "Rh", "Rh", "Rh", "Rh", "Rh", "Rh", "Rh", "Rh", "Rh", "Rh", "Rh", "Rh", "Rh", "Rh", "Rh", "Rh", "Rh", "Rh", "Rh", "Rh", "Rh", "Rh", "Rh", "Rh", "Rh", "Rh", "Rh", "Rh", "Rh", "Rh", "Rh", "Rh", "Rh", "Rh", "Rh", "Rh", "Rh", "Rh", "Rh", "Rh", "Rh", "Rh", "Rh", "Rh"], "positions_angstrom": [[-9.537, -1.442, 5.501], [-4.335, -1.442, 5.501], [-9.537, -6.644, 5.501], [-4.335, -6.644, 5.501], [-6.066, -3.759, 5.5], [-11.268, -3.759, 5.5], [-6.066, -8.961, 5.5], [-11.268, -8.961, 5.5], [-7.802, -5.202, 6.517], [-13.004, -5.202, 6.517], [-2.6, -0.0, 6.517], [-7.802, -0.0, 6.517], [-10.402, -2.601, 6.484], [-5.2, -2.601, 6.484], [-10.402, -7.803, 6.484], [-5.2, -7.803, 6.484], [-6.492, -1.713, 7.385], [-1.29, -1.713, 7.385], [-6.492, -6.915, 7.385], [-11.694, -6.915, 7.385], [-9.111, -3.49, 7.385], [-3.909, -3.49, 7.385], [-9.111, -8.692, 7.385], [-14.313, -8.692, 7.385], [-9.152, -0.841, 8.304], [-3.95, -0.841, 8.304], [-9.152, -6.043, 8.304], [-3.95, -6.043, 8.304], [-6.452, -4.362, 8.304], [-11.654, -4.362, 8.304], [-6.452, -9.564, 8.304], [-11.654, -9.564, 8.304], [-7.802, -2.601, 9.239], [-2.6, -2.601, 9.239], [-7.802, -7.803, 9.239], [-13.004, -7.803, 9.239], [-10.403, -5.202, 9.254], [-5.201, -5.202, 9.254], [-5.201, -0.0, 9.254], [-10.403, -0.0, 9.254], [-5.996, -1.262, 10.218], [-0.794, -1.262, 10.218], [-5.996, -6.464, 10.218], [-11.198, -6.464, 10.218], [-9.61, -3.94, 10.218], [-4.408, -3.94, 10.218], [-9.61, -9.142, 10.218], [-14.812, -9.142, 10.218], [-6.992, -3.954, 11.168], [-12.213, -3.9, 11.115], [-6.99, -9.126, 11.079], [-12.198, -9.13, 11.115], [-8.606, -1.309, 11.131], [-3.416, -1.281, 11.109], [-8.595, -6.461, 11.122], [-3.404, -6.481, 11.111], [-10.408, -2.599, 12.107], [-5.219, -2.628, 12.143], [-10.401, -7.794, 12.094], [-5.185, -7.805, 12.093], [-7.811, -5.213, 12.112], [-13.008, -5.193, 12.041], [-2.59, 0.001, 12.019], [-7.786, -0.02, 12.043], [-6.56, -0.827, 13.027], [-1.333, -0.812, 12.968], [-6.534, -5.994, 13.088], [-11.729, -5.969, 12.979], [-9.058, -4.331, 13.012], [-3.857, -4.442, 13.047], [-9.05, -9.616, 12.992], [-14.259, -9.676, 13.022], [-9.114, -1.934, 14.377], [-4.024, -1.886, 14.061], [-9.015, -6.85, 13.894], [-3.916, -7.061, 14.061], [-6.496, -3.408, 14.28], [-11.738, -3.337, 14.048], [-6.496, -8.635, 13.939], [-11.701, -8.604, 14.015], [-10.397, -5.095, 14.786], [-5.138, -5.206, 14.926], [-5.212, -0.01, 14.817], [-10.378, -0.021, 14.855], [-7.774, -2.672, 15.292], [-2.614, -2.505, 14.978], [-7.753, -7.73, 14.819], [-12.997, -7.833, 14.971], [-8.562, -4.205, 16.053], [-3.482, -3.863, 15.962], [-8.8, -8.96, 15.597], [-13.82, -9.252, 15.767], [-6.832, -1.216, 15.968], [-1.955, -0.921, 15.555], [-6.838, -6.546, 15.838], [-12.105, -6.382, 15.634], [-18.183, -11.601, 17.471], [-16.257, -9.809, 17.946], [-13.69, -9.09, 17.764], [-11.069, -8.544, 17.944], [-18.916, -9.057, 17.579], [-20.12, -13.926, 17.792], [-17.447, -14.125, 17.387], [-15.56, -12.457, 17.865], [-13.004, -11.922, 17.763], [-20.806, -11.155, 17.869], [-16.944, -7.129, 17.78], [-19.624, -16.816, 17.905], [-17.121, -16.628, 17.602], [-14.928, -15.119, 17.782], [-22.721, -14.592, 17.777], [-20.062, -9.553, 19.78], [-17.702, -8.677, 19.776], [-15.269, -8.075, 19.675], [-12.787, -7.473, 19.71], [-10.407, -6.536, 19.659], [-21.776, -12.994, 19.631], [-19.371, -12.231, 19.732], [-16.981, -11.517, 19.798], [-14.536, -10.824, 19.665], [-12.101, -10.15, 19.703], [-23.602, -16.391, 19.676], [-21.171, -15.632, 19.613], [-18.667, -15.132, 19.667], [-16.32, -14.235, 19.735], [-13.869, -13.509, 19.683], [-18.537, -10.492, 21.578], [-16.109, -9.798, 21.578], [-13.682, -9.104, 21.578], [-11.254, -8.411, 21.578], [-19.23, -7.717, 21.578], [-20.271, -13.96, 21.578], [-17.843, -13.266, 21.578], [-15.416, -12.572, 21.578], [-12.988, -11.879, 21.578], [-20.964, -11.185, 21.578], [-16.803, -7.024, 21.578], [-19.577, -16.734, 21.578], [-17.15, -16.04, 21.578], [-14.722, -15.347, 21.578], [-22.698, -14.653, 21.578], [-20.097, -9.451, 23.472], [-17.67, -8.758, 23.472], [-15.242, -8.064, 23.472], [-12.815, -7.37, 23.472], [-10.387, -6.677, 23.472], [-21.831, -12.919, 23.472], [-19.404, -12.226, 23.472], [-16.976, -11.532, 23.472], [-14.549, -10.838, 23.472], [-12.121, -10.145, 23.472], [-23.565, -16.387, 23.472], [-21.138, -15.694, 23.472], [-18.71, -15.0, 23.472], [-16.283, -14.306, 23.472], [-13.855, -13.613, 23.472]]}, "notes_on_the_results": {"warnings": ["The first layer's atoms have moved sideways against one another by 0.5 Å in rms, so that layer has turned or rearranged under the rest of the film, and the results are for that structure. In PET-MAD this placing takes 0.73 J/m² to part, against a median of 0.67 for all 16.", "The ceramic's top, from which the height is taken, is at its highest O, and 0.21 Å above the bare face's. Of the atoms in its outer 1 Å, 3 of 8 O have risen by 0.12 to 0.21 Å, 3 of 4 Mo have risen by 0.12 to 0.44 Å, 1 of 2 Ca has risen by 0.10 Å and 3 of 8 O have sunk by 0.20 to 0.28 Å. The rest have kept their heights within 0.1 Å."]}, "run_times": ["search of a film's placings with PET-MAD (156 atoms): 306 s on 16 vCPUs (AMD EPYC).", "r²SCAN+rVV10 relaxation of a slab, 5 runs (60 to 156 atoms): 43 to 1,247 s each on 16 vCPUs (AMD EPYC, Intel Xeon).", "r²SCAN+rVV10 levels of a slab (156 atoms): 168 s on 16 vCPUs (AMD EPYC)."]}